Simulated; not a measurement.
{"formula": "Na2BaFeV2O8", "space_group": "C2/m", "property": "Bader charges", "method": {"name": "r²SCAN+U (U = 2.5 eV on Fe and 1 eV on V), with Bader's analysis of the density", "program": "our DFT code", "known_error": "In our tests on over 100 crystals, our DFT code's and VASP's mean charges of an element differed by 0.01 e in the median, and by about 0.3 e at most, in perchlorates, where our DFT code's match a calculation with all the electrons."}, "notes": ["Sites are numbered by element in the order of the structure's list, and are given only where an element's atoms differ by 0.05 e or more.", "A Bader charge is not an oxidation state: in a salt it's usually smaller, and in an alloy it also counts how the atoms share the space.", "Our own script averages the atoms' charges, and gives any maximum of the density on a bond between two like atoms of a non-metal or metalloid to those atoms.", "The remaining notes are on the crystal's structure and ground state.", "In our tests on oxides, the gap in r²SCAN with a U missed measured ones by 0.5 eV on average, and was about as often too wide as too narrow.", "r²SCAN+U can choose the wrong magnetic order, or give one to a crystal that really has none.", "With a U, an order of the d orbitals can distort a crystal far more than it really does."], "caution": "The crystal's structure or ground state is in some doubt; see the notes after the results.", "values": {"mean_charges_e": {"Na": 0.9, "Ba": 1.64, "Fe": 1.57, "V": 2.24, "O": -1.19}, "charges_of_unlike_sites_e": {"O1": -1.19, "O2": -1.13, "O3": -1.21}, "mean_basin_volumes_Å3": {"Na": 9.1, "Ba": 23.3, "Fe": 9.1, "V": 7.3, "O": 15.8}}, "structure": {"cell": {"a": 9.767, "b": 5.564, "c": 7.066, "beta": 90.02}, "sites": [["Na", "4i", 0.3366, 0, 0.6624], ["Ba", "2a", 0, 0, 0], ["Fe", "2c", 0, 0, 0.5], ["V", "4i", 0.333, 0, 0.2273], ["O", "4i", 0.1692, 0, 0.3132], ["O", "4i", 0.335, 0, 0.9883], ["O", "8j", 0.085, 0.2517, 0.683]], "relaxed_in": "r²SCAN+U (U = 2.5 eV on Fe and 1 eV on V)", "starting_structure": "a measured one from the Crystallography Open Database"}, "ground_state": {"method": "r²SCAN+U", "program": "our DFT code", "energy_above_hull_meV_per_atom": 0, "magnetic_order": "ferromagnetic", "kind_of_order_is_decided_in_this_method": false}, "notes_on_the_results": {"notes": ["The remaining notes are on the crystal's structure and ground state.", "The crystal's structure is within 0.1 Å of space group P-3m1.", "The crystal's relaxation began in space group P-3m1 with 14 atoms in the primitive cell, and didn't keep that symmetry.", "The magnetic order is undecided, since the lowest states are too close to rank with confidence.", "The gap depends on the order: in r²SCAN+U and on the same k-points, another state, with opposed spins and no net moment, has a gap that is 0.07 eV wider."]}, "run_times": {"this_property": ["Our DFT code, r²SCAN+U single point with Bader charges (14 atoms, 240 k-points, spin-polarised): 43 s on 16 vCPUs (AMD EPYC)."]}}